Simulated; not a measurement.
{"formula": "Sc3Co2Ni", "space_group": "P4/mmm", "property": "Bader charges", "method": {"name": "r²SCAN, with Bader's analysis of the density", "program": "our DFT code", "known_error": "In our tests on over 100 crystals, our DFT code's and VASP's mean charges of an element differed by 0.01 e in the median, and by about 0.3 e at most, in perchlorates, where our DFT code's match a calculation with all the electrons."}, "notes": ["A Bader charge is not an oxidation state: in a salt it's usually smaller, and in an alloy it also counts how the atoms share the space.", "Our own script averages the atoms' charges, and gives any maximum of the density on a bond between two like atoms of a non-metal or metalloid to those atoms.", "Electrons between the atoms, as in an electride, count as an atom's unless the density has a maximum there.", "The remaining notes are on the crystal's structure and ground state.", "r²SCAN can give a metal moments that are too large, or that the real one lacks, and can choose the wrong order."], "structure": {"cell": {"a": 3.153, "c": 9.383}, "sites": [["Sc", "1a", 0, 0, 0], ["Sc", "2g", 0, 0, 0.3309], ["Co", "2h", 0.5, 0.5, 0.1698], ["Ni", "1d", 0.5, 0.5, 0.5]], "relaxed_in": "r²SCAN", "starting_structure": "a calculated one from the Alexandria database"}, "values": {"mean_charges_e": {"Sc": 1.44, "Co": -1.45, "Ni": -1.43}, "mean_basin_volumes_Å3": {"Sc": 10.8, "Co": 20.3, "Ni": 20.3}}, "ground_state": {"method": "r²SCAN", "program": "our DFT code", "energy_above_hull_meV_per_atom": 0, "magnetic_order": "ferromagnetic"}, "run_times": {"this_property": ["Our DFT code, r²SCAN single point with Bader charges (6 atoms, 968 k-points, spin-polarised): 70 s on 4 vCPUs (AMD EPYC)."]}}